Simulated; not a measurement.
{"formula": "Ti2Ta3Rh", "space_group": "C2/m", "property": "relaxed structure and formation energy", "method": {"name": "r²SCAN", "program": "dft", "known_error": "On alloys and other crystals with few anions or none in our tests, it missed measured formation enthalpies by 0.05 eV per atom and volumes by 1.5% on average. Its competing phases and elements may have used any of our builds. Put on one zero, their energies agreed within 0.13 meV per atom in nine of ten, but about one magnetic run in fifty ended in another state."}, "notes": ["A learned potential took the relaxation's first steps, and DFT finished it. No distortion of lower symmetry was looked for, except any that an order of spins or orbitals brings, so the crystal may be unstable against one.", "The values with spin–orbit coupling rest on a further run, with no atom moved. All the others leave it out.", "The hull is built from a list of measured and predicted phases of these elements, in the same method. Most of those were relaxed by a learned potential and then loosely by DFT, which in a few left the potential's cell as it was.", "In our tests the cohesive energies of 22 transition metals missed by 0.4 eV per atom on average, and a compound carries its elements' errors in proportion.", "The states at the Fermi level are averaged over about 0.1 eV.", "A label such as Ti1 counts that element's sites, in the structure's order.", "The formation energy is relative to ω-Ti (lower in r²SCAN than its usual form), bcc Ta and fcc Rh.", "Our list of phases has no other structure of this formula, so none was compared."], "values": {"formation_energy_eV_per_atom": -0.248, "energy_above_hull_meV_per_atom": 91, "cohesive_energy_eV_per_atom": 6.69, "band_gap_eV": 0.0, "states_at_fermi_level_per_eV_per_atom": 0.94, "unenhanced_sommerfeld_coefficient_mJ_per_K2_per_mol_of_atoms": 2.22, "density_g_per_cm3": 12.28, "volume_Å3_per_atom": 16.71, "magnetic_order": "none", "formation_energy_with_spin_orbit_eV_per_atom": -0.252, "band_gap_with_spin_orbit_eV": 0.0, "states_at_fermi_level_with_spin_orbit_per_eV_per_atom": 0.96, "dimensions_of_bonding": 3, "is_polar": false, "nearest_neighbours_Å": {"Ti–Rh": 2.68, "Ta–Rh": 2.76, "Ta–Ta": 2.77}, "neighbours": {"Ti1": "2 Rh at 2.72 Å, 9 Ta at 2.82 to 3.25 Å and 3 Ti (2 at 3.22 and 1 at 3.37 Å)", "Ti2": "3 Rh (2 at 2.68 and 1 at 3.26 Å), 6 Ta (2 at 2.79, 2 at 2.85 and 2 at 3.12 Å) and 5 Ti (2 at 2.85, 2 at 3.22 and 1 at 3.29 Å)", "Ta1": "3 Rh (2 at 2.76 and 1 at 3.27 Å), 5 Ta (2 at 2.77, 2 at 3.22 and 1 at 3.27 Å) and 6 Ti at 2.79 to 3.16 Å", "Ta2": "7 Ta (4 at 2.77 to 2.78 and 3 at 3.22 to 3.28 Å), 3 Rh (2 at 2.80 and 1 at 3.24 Å) and 4 Ti (2 at 2.86, 1 at 3.12 and 1 at 3.13 Å)", "Ta3": "8 Ta (4 at 2.78 to 2.80 and 4 at 3.22 to 3.28 Å), 5 Ti (2 at 2.82, 2 at 2.85 and 1 at 3.25 Å) and 1 Rh at 3.30 Å", "Rh": "5 Ti (2 at 2.68, 2 at 2.72 and 1 at 3.26 Å), 7 Ta (4 at 2.76 to 2.80 and 3 at 3.24 to 3.30 Å) and 2 Rh at 3.22 Å"}, "lowest_mixture_of_other_formulas": [{"formula": "Ti2Rh", "space_group": "I4/mmm", "share_of_atoms": 0.5, "formation_energy_eV_per_atom": -0.667, "structure_is_from": "the Materials Project"}, {"formula": "Ta", "space_group": "P-42_1m", "share_of_atoms": 0.5, "formation_energy_eV_per_atom": -0.01, "lies_below_the_elements_reference": true, "structure_is_from": "the Materials Project"}], "energy_above_that_mixture_meV_per_atom": 91}, "structure": {"cell": {"a": 10.257, "b": 3.217, "c": 12.96, "beta": 110.31}, "sites": [["Ti", "4i", 0.0049, 0, 0.1313], ["Ti", "4i", 0.3292, 0, 0.4526], ["Ta", "4i", 0.0057, 0, 0.3754], ["Ta", "4i", 0.3303, 0, 0.2118], ["Ta", "4i", 0.3329, 0, 0.9594], ["Rh", "4i", 0.3334, 0, 0.7053]], "relaxed_in": "r²SCAN", "before_relaxation": {"source": "a calculated one from the Alexandria database", "space_group": "C2/m", "cell": {"a": 10.266, "b": 3.235, "c": 13, "beta": 109.88}, "sites": [["Ti", "4i", 0.0043, 0, 0.1304], ["Ti", "4i", 0.3302, 0, 0.4537], ["Ta", "4i", 0.0055, 0, 0.3759], ["Ta", "4i", 0.3307, 0, 0.2112], ["Ta", "4i", 0.3333, 0, 0.9597], ["Rh", "4i", 0.3334, 0, 0.7052]]}}, "notes_on_the_results": {"notes": ["No lower state came from starting with parallel or opposed spins."]}, "run_times": {"relaxation_and_ground_state": ["The learned potential PET-MAD, first guess at the structure, which DFT may not use (12 atoms): 11 s on 4 vCPUs (AMD EPYC).", "r²SCAN single point, 3 runs (12 atoms): from 24 s (225 k-points, light settings) to 39 s (64 k-points, spin-polarised) on 4 vCPUs (Intel Xeon), summing to 90 s.", "r²SCAN single point, 19 runs: from 13 s (12 atoms, 225 k-points, spin-polarised, light settings) to 70 s (24 atoms, 108 k-points, spin-polarised, light settings) on 16 vCPUs (Intel Xeon), summing to 8.2 min.", "r²SCAN relaxation, 2 runs (12 atoms): 26 s (432 k-points, 5 steps) and 33 s (216 k-points, 6 steps) on 16 vCPUs (Intel Xeon).", "r²SCAN single point with band energies (12 atoms, 216 k-points, bands at 314 k-points): 39 s on 16 vCPUs (Intel Xeon).", "r²SCAN single point with density of states (12 atoms, 108 k-points, 864-point k-mesh for the density of states): 22 s on 16 vCPUs (Intel Xeon).", "r²SCAN+SOC single point with density of states (12 atoms, 108 k-points, 864-point k-mesh for the density of states): 61 s on 16 vCPUs (Intel Xeon).", "Together these used 3.1 vCPU-hours."]}}